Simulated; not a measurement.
{"formula": "FeV2O4", "space_group": "Fd-3m", "property": "relaxed structure and ground state", "method": {"name": "AM05", "program": "VASP 6.6.1", "in_general": "The crystal is relaxed with density functional theory in VASP, a plane-wave PAW code, using AM05, a GGA functional, with spin. DFT starts from a learned potential's guess (PET-MAD or PET-OMat) where that lies near the starting structure, and from the starting structure too where the guess goes far. A few collinear magnetic orders are tried wherever a moment survives, and the relaxation keeps the starting symmetry unless such an order lowers it. All this is at 0 K, for perfectly ordered crystals, without zero-point energy, spin–orbit coupling, a Hubbard U or long-range dispersion forces. VASP gives the energies, forces and stresses, and our own optimiser moves the atoms and the cell, with the stress corrected for the finite cutoff.", "caveats": ["The ground state's runs didn't search the filling of the open d or f shell, so a state of lower energy, perhaps with a gap, may have been missed."]}, "structure": {"origin_choice": 2, "cell": {"a": 8.294}, "sites": [["Fe", "8a", 0.125, 0.125, 0.125], ["V", "16d", 0.5, 0.5, 0.5], ["O", "32e", 0.2587, 0.2587, 0.2587]], "relaxed_in": "AM05", "starting_structure": "a measured one from the Crystallography Open Database", "before_relaxation": {"space_group": "Fd-3m", "origin_choice": 2, "cell": {"a": 8.453}, "sites": [["Fe", "8a", 0.125, 0.125, 0.125], ["V", "16d", 0.5, 0.5, 0.5], ["O", "32e", 0.261, 0.261, 0.261]]}}, "values": {"volume_Å3_per_atom": 10.19, "density_g_per_cm3": 5.16, "band_gap_eV": 0.0, "magnetic_order": "ferrimagnetic", "net_spin_moment_μB_per_formula_unit": 0.09, "largest_atomic_spin_moment_μB": 2.99}, "measured": ["Measured at an unlisted temperature: a = 8.453 Å (Reuter et al., Zeitschrift für anorganische und allgemeine Chemie, 1969; COD 9012329). The relaxed volume is 5.5% smaller. In the measured cell, the relaxed fractional coordinates put every atom within 0.04 Å of its measured place."], "notes_on_the_results": {"notes": ["Relaxed FeV₂O₄: space group Fd-3m, 14 atoms in the primitive cell, 10.19 Å³ per atom, 5.16 g/cm³", "Neighbours: Fe has 4 O at 1.92 Å [FeO₄ tetrahedron]. V has 6 O at 2.00 Å [VO₆ octahedron, angles 86 to 94°]. O has 1 Fe at 1.92 Å and 3 V at 2.00 Å. The shortest V–V distance is 2.93 Å, Fe–V 3.44 Å and Fe–Fe 3.59 Å.", "Elemental O couldn't be calculated in AM05, so there is no formation energy.", "Magnetism: undecided, since the lowest states are too close to rank with confidence. One has a net moment of 2.4 μB per formula unit, and the results here are for another, which is ferrimagnetic, with a net moment of 0.09 μB per formula unit (μ₀M = 0.015 T). Spins are parallel out to 2.93 Å, and opposed in all of the Fe–V pairs at 3.44 Å and in none of the Fe–Fe pairs at 3.59 Å. The moments within atomic spheres, whose radii are about 0.4 of each atom's shortest bond and so grow with it, are Fe 2.99, V −1.38, O 0.07 μB.", "This is the lowest state found from 25 collinear starts. On the structure relaxed from parallel spins, rougher runs with fewer k-points give the states these energies in meV per Fe or V atom, by the share of pairs that are opposed: this order (none of V–V at 2.93 Å, all of Fe–V at 3.44 Å and none of Fe–Fe at 3.59 Å), 0; half of V–V at 2.93 Å, 3/4 of Fe–V at 3.44 Å and none of Fe–Fe at 3.59 Å, +6.5; 2/3 of V–V at 2.93 Å, half of Fe–V at 3.44 Å and all of Fe–Fe at 3.59 Å, +29. Some spins of a parallel start turned over by themselves, so there is no relaxed parallel state to compare with. The list leaves out further states, from +40 up.", "Band gap (AM05): none, so it is a metal. The density of states at the Fermi level, averaged over about 0.1 eV, is 0.95 per eV per atom. Its spin polarisation is 87%, in favour of the minority spin. It isn't a half-metal: the majority spin has a gap of 1.19 eV, but the Fermi level lies 0.19 eV above it."]}, "run_times": {"this_calculation": ["VASP, AM05 single point, 28 runs (14 atoms): from 35 s (3×3×3 k-mesh, spin-polarised, light settings) to 3.9 min (7×7×7 k-mesh, spin-polarised) on 16 vCPUs, summing to 45 min.", "VASP, AM05 single point, 3 runs (28 atoms, 64 k-points, spin-polarised, light settings): 2.1 to 5.0 min each on 32 vCPUs, summing to 12 min.", "The learned potential PET-OMat, finite-difference Hessian to precondition DFT's relaxation, 3 runs (14 atoms): 8 s each on 4 vCPUs (Intel Xeon), summing to 24 s.", "VASP, AM05 relaxation, 3 runs (14 atoms, 5×5×5 k-mesh, spin-polarised): from 6.9 min to 18 min (both of those: 6 steps) on 16 vCPUs, summing to 37 min.", "VASP, AM05 single point with band energies (14 atoms, 7×7×7 k-mesh, bands at 49 k-points, spin-polarised): 5.7 min on 16 vCPUs (Intel Xeon).", "Together these used 30 vCPU-hours."]}}